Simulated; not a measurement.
{"formula": "C12H17NO3", "space_group": "P-1", "property": "band gap", "method": {"name": "HSE06, without phonons or spin–orbit coupling, but for the values that name the coupling", "program": "dft", "known_error": "In our tests on crystals of molecules or rare-gas atoms, HSE06's gap was 2 to 4.6 eV narrower than our G₀W₀'s and 3.8 narrower than one measured band gap, though 0.3 above one edge of absorption."}, "notes": ["HSE06's band edges were sought on its k-mesh, at points where the ground state's bands lie at or near their edges, and where its own levels pointed to a narrower gap. So a place that symmetry doesn't fix is usually taken from those bands, and is only rough.", "Coordinates of k are in the reciprocal axes of the conventional cell."], "structure": {"cell": {"a": 6.949, "b": 7.587, "c": 10.309, "alpha": 79.31, "beta": 80.2, "gamma": 80.43}, "sites": [["C", "2i", 0.0079, 0.2497, 0.4327], ["C", "2i", 0.04, 0.6905, 0.7983], ["C", "2i", 0.0735, 0.9755, 0.1788], ["C", "2i", 0.0659, 0.4576, 0.2302], ["C", "2i", 0.1462, 0.7542, 0.6584], ["C", "2i", 0.1341, 0.1632, 0.1629], ["C", "2i", 0.1785, 0.3296, 0.3358], ["C", "2i", 0.2409, 0.2185, 0.0216], ["C", "2i", 0.2884, 0.1802, 0.255], ["C", "2i", 0.3109, 0.4041, 0.408], ["C", "2i", 0.3824, 0.008, 0.3323], ["C", "2i", 0.4335, 0.272, 0.0366], ["H", "2i", 0.0359, 0.4357, 0.7261], ["H", "2i", 0.0243, 0.9199, 0.2821], ["H", "2i", 0.0491, 0.0156, 0.8769], ["H", "2i", 0.0496, 0.6618, 0.4934], ["H", "2i", 0.0588, 0.1181, 0.4877], ["H", "2i", 0.1384, 0.6512, 0.8741], ["H", "2i", 0.1615, 0.5194, 0.1445], ["H", "2i", 0.1588, 0.3314, 0.9622], ["H", "2i", 0.194, 0.8794, 0.1395], ["H", "2i", 0.1942, 0.8863, 0.6484], ["H", "2i", 0.2774, 0.658, 0.6361], ["H", "2i", 0.2739, 0.1073, 0.9636], ["H", "2i", 0.2745, 0.9324, 0.3987], ["H", "2i", 0.3949, 0.589, 0.2443], ["H", "2i", 0.4649, 0.9198, 0.2632], ["H", "2i", 0.4849, 0.0382, 0.3915], ["H", "2i", 0.4935, 0.5939, 0.3894], ["O", "2i", 0.3329, 0.3342, 0.5244], ["O", "2i", 0.4373, 0.6795, 0.0512], ["O", "2i", 0.4533, 0.2558, 0.1647], ["N", "2i", 0.3974, 0.5463, 0.3432]], "relaxed_in": "r²SCAN+rVV10", "starting_structure": "a measured one from the Crystallography Open Database"}, "values": {"band_gap_eV": 6.11, "gap_type": "direct", "valence_top_at": "near k = (0.24, −0.35, 0.17)", "conduction_bottom_at": "near k = (0.24, −0.35, 0.17)", "least_direct_gap_eV": 6.11, "band_gap_with_spin_orbit_eV": 6.11}, "ground_state": {"method": "r²SCAN+rVV10", "program": "dft", "energy_above_hull_meV_per_atom": 114, "band_gap_eV": 4.78, "magnetic_order": "none"}, "notes_on_the_results": {"notes": ["The valence bands are as high at Γ, to within 0.01 eV.", "Spin–orbit coupling doesn't change the gap in r²SCAN on this structure, and so is taken not to change HSE06's.", "The remaining notes are on the crystal's structure and ground state.", "Its volume ends 6% smaller than in the measured structure from which it began. The calculation leaves out thermal and zero-point expansion."]}, "run_times": {"this_property": ["HSE06 single point with band energies (66 atoms, 12 k-points, bands at 8 k-points): 62 s on 16 vCPUs (Intel Xeon).", "r²SCAN single point, 2 runs (66 atoms): 5 s (18 k-points) and 32 s (90 k-points) on 16 vCPUs (Intel Xeon).", "r²SCAN single point with band energies, 2 runs (66 atoms, 18 k-points): 18 s (bands at 31 k-points) and 31 s (bands at 81 k-points) on 16 vCPUs (Intel Xeon).", "r²SCAN+SOC single point with band energies (66 atoms, 18 k-points, with a search for the band edges over many further k-points): 25 s on 16 vCPUs (Intel Xeon).", "Together these used 46 vCPU-minutes.", "Of these, the runs added for a study of the band edges with spin–orbit coupling (methods run: r²SCAN, r²SCAN+SOC) used 30 vCPU-minutes.", "A calculation may also rest on runs that weren't added for it."]}}